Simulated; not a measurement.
{"step": "Ru(CH2CHCHCH2)(PhEt)* + O* → Ru(PhEt)* + CH2CHCHCH2O*", "abbreviations": {"PhEt": "ethylbenzene, C8H10"}, "face": "Ru(0001)", "about": "Part of a network of reactions for the thermal atomic layer deposition of Ru on itself. The slab was cut from the crystal at rev-vdW-DF2's lattice (a = 2.711, c = 4.276 Å), and is 6.4 Å thick, with its lowest 50% of atoms held. In rev-vdW-DF2's tests of this slab with Cl, CO and an adatom, a finer k-mesh than the energies' moved an energy of adsorption by up to 0.01 eV (0.5%), a wider cell (where the site was the same) by 0.01 eV (0.6%), and more held layers by 0.07 eV (3.3%), where the percentages are of those energies' mean size.", "method": "Plane-wave PAW DFT in our DFT code. rev-vdW-DF2 made the structures and vibrations, from starts that learned potentials proposed, and r²SCAN+rVV10, optB88-vdW and RPBE are single points on those structures. optB88-vdW is close kin to rev-vdW-DF2, so their agreement shows little, and RPBE has no dispersion, so it binds large fragments too weakly. A star marks what is adsorbed. Each fragment is alone in its cell on a clean face, where a film that grows is crowded and rough. Energies are electronic, with no zero-point energy unless they say so. The slab is Ru100, with its lowest 50 atoms held, in a cell of 1.59 nm² by 25 Å, with a dipole correction. Its k-mesh is 2×2 shifted for structures and 3×3 shifted for energies, which are extrapolated from a Gaussian smearing of 0.2 eV. Each energy had a search for lower electronic states. rev-vdW-DF2's also tested for a magnet, and the other methods have spin only where it found one. Wavenumbers are with the slab held still, so by the reduced mass the stretch of a bond to one of its atoms is too low, by up to about half where that atom is much the lighter. Reactants and products are each at their lowest found, and apart, from runs that aren't among those timed here. For a metal complex that any cycle doses, a whole silane, H2, O2, O3 and N2O, that is only among the forms in which it lands from the gas. Atoms count as bonded within 1.22 times the sum of their covalent radii plus 0.1 Å, and hollows of different stacking aren't told apart.", "search": "The learned potential PET-MAD began 64 scans, and refined the lowest. Another learned potential climbed from 32 copies of the lowest tops. A second search began from a low pose of Ru(CH2CHCHCH2)(PhEt)* that DFT had relaxed. DFT tried 2 of the lowest paths, and a lower one may exist. Moves between sites and conformers are taken to be faster than the step. One calculator jumped between all these structures, which is the likely cause of any warning on its trajectory's energy.", "known_errors": ["Against 15 barriers of small molecules on Ru, Rh, Ir and NiAl, derived from measurements (three are those of functionals that match molecular beams, one of them RPBE), the mean absolute error was 0.41 eV (46% of the mean size) in rev-vdW-DF2, 0.50 (55%) in r²SCAN+rVV10, 0.35 (39%) in optB88-vdW and 0.16 (18%) in RPBE. On average rev-vdW-DF2 put the 7 from the gas 0.56 eV (77%) too low, the 5 splittings on the surface 0.29 eV (31%) too low and the 3 recombinations 0.28 eV (22%) too high. In rev-vdW-DF2, 29 differences between them of over 0.2 eV (0.87 on average) were 58% off, and 86% had the right sign. So rev-vdW-DF2 missed our pass mark (0.2 eV and 25%, with differences under 50% off and 85% right in sign). RPBE met it. Trends between faces are barely tested. No measured case had a halogen, a precursor or a large ligand, or was on Mo or a silicide.", "In all 26 whole reactions that were checked against tabulated enthalpies (of metal halides, carbonyls and RuO₄), all four methods put the way from the gaseous precursor to the film too far uphill, by a mean 1.6 to 1.9 eV a molecule (47% to 57% of the mean size). Their spread doesn't show this error, and how it's shared among the steps is unknown.", "A random 162 steps were searched again on PET-MAD alone, about three times as hard and from another seed. In rev-vdW-DF2 its top was over 0.1 eV lower (about 14% of a typical barrier) in 24, and that much higher in 11. Only 10 of the lower ones were converged saddles that lead to the products, and those were at most 0.5 eV lower.", "As a test of the program alone, VASP made r²SCAN+rVV10 single points on the same structures for 1099 steps of smaller fragments without spin. Its barriers differed from our DFT code's by a mean 0.004 eV (0.6% of their mean size), and by at most 0.03."], "outcome": "On the lowest proposed path DFT couldn't converge this step's saddle, so the barrier is only an estimate, which may be too high or too low. The top is no stationary point: DFT relaxed it with its reacting coordinates held where PET-MAD's path was highest, and with springs on any other bond within the adsorbate that was about to part. ", "reaction_energy_eV": {"rev-vdW-DF2": 0.32, "r²SCAN+rVV10": 0.36, "optB88-vdW": 0.19, "RPBE": -0.12, "range": "0.48 eV, 194% of their mean size (0.17 eV without RPBE)", "signs": "differ, but only by RPBE's"}, "in_rev-vdW-DF2": {"apart": {"Ru(CH2CHCHCH2)(PhEt)*": "Ru to 3 Ru; C to 1 Ru (×6)", "O*": "O to 3 Ru", "Ru(PhEt)*": "Ru to 3 Ru", "CH2CHCHCH2O*": "C to 1 Ru (×2); C to 2 Ru; O to 2 Ru"}, "at_the_top": {"bonds_to_the_slab_Å": {"Ru1–Ru(s)": [2.34, 2.38, 2.65], "C2–Ru(s)": [2.26], "C5–Ru(s)": [2.4], "C7–Ru(s)": [2.13], "C9–Ru(s)": [2.3, 2.38, 2.5], "C24–Ru(s)": [2.23], "C26–Ru(s)": [2.23], "H27–Ru(s)": [1.91], "C28–Ru(s)": [2.36], "O30–Ru(s)": [2.03, 2.04, 2.06]}, "own_bonds_Å": {"C2–C5": 1.44, "C5–C7": 1.45, "C7–C9": 1.45, "C12–C16": 1.52, "C16–C19": 1.51, "Ru1–C20": 2.32, "C19–C20": 1.41, "Ru1–C22": 2.08, "C20–C22": 1.45, "C22–C24": 1.46, "C24–C26": 1.44, "C26–H27": 1.16, "C19–C28": 1.43, "C26–C28": 1.45}, "bader_charge_e": -1.31, "bader_charges_e": {"Ru1": 0.13, "C2": 0.05, "C5": -0.12, "C7": -0.1, "C9": -0.26, "C12": 0.02, "C16": 0.05, "C19": -0.0, "C20": -0.12, "C22": -0.12, "C24": -0.1, "C26": -0.18, "C28": -0.12, "O30": -0.84}, "work_function_eV": {"clean": 5.29, "with_it": 4.01}, "d_band_centre_of_the_bonded_atoms_when_clean_eV": -1.46, "largest_move_of_a_slab_atom_Å": 0.21}}, "notes": ["Whatever has over nine atoms other than H is in a wider cell than the rest. Each energy is taken against its own cell's clean slab."], "doubts": ["Some of these results are doubtful; see the notes after them."], "notes_on_the_results": {"doubts": ["Ru(CH2CHCHCH2)(PhEt)* is 0.16 eV higher in rev-vdW-DF2 in the lowest pose found with no bond past the usual limit."]}, "run_times": ["a search for a fragment's poses with the learned potential PET-MAD (129 atoms): 1,349 s on 16 vCPUs (AMD EPYC).", "a search for a step's saddles with the learned potential PET-MAD, 2 runs (130 atoms): 7,404 to 8,178 s each on 16 vCPUs (AMD EPYC).", "rev-vdW-DF2 search for a saddle and its ends in our DFT code, with the learned potential PET-MAD choosing the steps, 2 runs (130 atoms): 15,293 to 20,440 s each on 16 vCPUs (AMD EPYC, Intel Xeon).", "rev-vdW-DF2 relaxation of a slab in our DFT code (100 atoms): 82 s on 16 vCPUs (AMD EPYC).", "rev-vdW-DF2 single point on a slab in our DFT code, with a search for lower electronic states, 3 runs (100 to 130 atoms): 47 to 999 s each on 16 vCPUs (AMD EPYC).", "r²SCAN+rVV10 single point on a slab in our DFT code, with a search for lower electronic states, 2 runs (100 to 130 atoms): 266 to 387 s each on 16 vCPUs (AMD EPYC).", "optB88-vdW single point on a slab in our DFT code, with a search for lower electronic states, 2 runs (100 to 130 atoms): 78 to 136 s each on 16 vCPUs (AMD EPYC).", "RPBE single point on a slab in our DFT code, with a search for lower electronic states, 2 runs (100 to 130 atoms): 54 to 122 s each on 16 vCPUs (AMD EPYC, Intel Xeon).", "searches for saddles and their ends with a learned potential, and not DFT (130 atoms): 9 s on one shared H100.", "rev-vdW-DF2 force constants of an adsorbate by finite differences in our DFT code, 5 runs (130 atoms): 1,396 to 1,594 s each on 16 vCPUs (AMD EPYC)."]}